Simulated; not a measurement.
{"formula": "Mn2Au3Zn", "space_group": "Cmmm", "property": "electric field gradients and quadrupole couplings", "method": {"name": "r²SCAN", "program": "dft", "known_error": "These runs use the DFT code's usual PAW data, as the ground state did."}, "notes": ["The gradients are for atoms at rest. Vzz is the tensor's principal value of largest size. A coupling is the size of eQVzz/h, for the isotope's tabulated quadrupole moment Q (Stone, IAEA, INDC(NDS)-0833, 2021). A site's number counts its element's sites in the structure's order.", "Spin–orbit coupling is left out, which can move the gradients at and beside Au. In our tests it moved some heavy elements' by next to nothing, and Bi's in Bi₂Se₃ by over half.", "The gradients are those of the magnetic state, whose order, uneven filling of the orbitals or slight distortion can give a site a gradient or an asymmetry that the structure's symmetry forbids. Where it makes a site's atoms differ, the largest is given. An NQR line leaves out the hyperfine field of that order, which would split it.", "The remaining notes are on the crystal's structure and ground state.", "A non-collinear magnetic order, of which none was calculated, may be lower.", "r²SCAN can give a metal moments that are too large, or that the real one lacks, and can choose the wrong order.", "r²SCAN's large moments on Mn made several metals' volumes over 5% too large in our tests."], "caution": "Some of these results are doubtful; see the notes after them.", "values": {"sites": {"Mn1": {"Vzz_1e21_V_per_m2": -0.51, "asymmetry": 0.67, "isotope": "55Mn", "quadrupole_coupling_size_MHz": 4.03, "highest_NQR_line_MHz": 1.13}, "Mn2": {"Vzz_1e21_V_per_m2": -0.19, "asymmetry": 0.69, "isotope": "55Mn", "quadrupole_coupling_size_MHz": 1.53, "highest_NQR_line_MHz": 0.425}, "Mn3": {"Vzz_1e21_V_per_m2": 0.64, "asymmetry": 0.77, "isotope": "55Mn", "quadrupole_coupling_size_MHz": 5.08, "highest_NQR_line_MHz": 1.4}, "Au1": {"Vzz_1e21_V_per_m2": -6.22, "asymmetry": 0.34, "Vzz_axis": "along c", "isotope": "197Au", "quadrupole_coupling_size_MHz": 82.3, "highest_NQR_line_MHz": 41.9}, "Au2": {"Vzz_1e21_V_per_m2": -4.25, "asymmetry": 0.15, "Vzz_axis": "at 58° to its shortest bond (to Zn)", "isotope": "197Au", "quadrupole_coupling_size_MHz": 56.2, "highest_NQR_line_MHz": 28.2}, "Zn": {"Vzz_1e21_V_per_m2": -0.53, "asymmetry": 0.2, "isotope": "67Zn", "quadrupole_coupling_size_MHz": 1.58, "highest_NQR_line_MHz": 0.469}}}, "structure": {"cell": {"a": 4.574, "b": 13.73, "c": 6.193}, "sites": [["Mn", "2a", 0, 0, 0], ["Mn", "2d", 0, 0, 0.5], ["Mn", "4i", 0, 0.3349, 0], ["Au", "4l", 0, 0.5, 0.2517], ["Au", "8n", 0, 0.1696, 0.2546], ["Zn", "4j", 0, 0.3374, 0.5]], "relaxed_in": "r²SCAN", "starting_structure": "a calculated one from the Alexandria database"}, "ground_state": {"method": "r²SCAN", "program": "dft", "energy_above_hull_meV_per_atom": 6, "magnetic_order": "ferrimagnetic"}, "notes_on_the_results": {"notes": ["By Löwdin's projections in the DFT code, Au1's d orbitals hold 9.72 electrons, and dxy + dx²−y² − (dxz + dyz)/2 − dz² is 0.00, with z along the axis of Vzz; Au2's d orbitals hold 9.74 electrons, and dxy + dx²−y² − (dxz + dyz)/2 − dz² is +0.01, with z along the axis of Vzz. These counts move charge from anions to cations, so they compare only between sites with like neighbours, and to about 0.03 electron. A positive imbalance makes Vzz more positive, but uneven p orbitals, which aren't counted, often outweigh it.", "The gradient at Au1 and Au2 is less sure than the known error says. Those of linear gold(I) were 11 to 38% too small, and those of square-planar gold(III) up to 1.9 mm/s off, most of all where the measured one is near zero.", "At Mn1, Mn2, Mn3 and Zn, a coarser mesh of k-points may change the gradient by up to a quarter, or by 0.04 × 10²¹ V/m² where it is small.", "The remaining notes are on the crystal's structure and ground state.", "The crystal's relaxation began in space group P2/m with 12 atoms in the primitive cell, and ended within 0.03 Å of the higher symmetry of space group Cmmm."]}, "run_times": {"this_property": ["r²SCAN single point with electric field gradients (12 atoms, 980 k-points, spin-polarised): 86 s on 16 vCPUs (Intel Xeon).", "r²SCAN single point with electric field gradients on a coarser k-mesh as a check (12 atoms, 432 k-points, spin-polarised): 60 s on 16 vCPUs (Intel Xeon).", "r²SCAN single point (12 atoms, 432 k-points, spin-polarised): 50 s on 16 vCPUs (AMD EPYC).", "Together these used 52 vCPU-minutes."]}}